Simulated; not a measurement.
{"formula": "Ca3In2P4", "space_group": "Pnnm", "property": "relaxed structure and formation energy", "method": {"name": "r²SCAN", "program": "dft", "known_error": "On compounds other than oxides and halides in our tests, it missed measured formation enthalpies by 0.06 eV per atom and volumes by 1.6% on average. Its competing phases and elements may have used any of our builds. Put on one zero, their energies agreed within 0.13 meV per atom in nine of ten, but about one magnetic run in fifty ended in another state."}, "notes": ["A learned potential took the relaxation's first steps, and DFT finished it. No distortion of lower symmetry was looked for, except any that an order of spins or orbitals brings, so the crystal may be unstable against one.", "The hull is built from a list of measured and predicted phases of these elements, in the same method. Most of those were relaxed by a learned potential and then loosely by DFT, which in a few left the potential's cell as it was.", "A label such as Ca1 counts that element's sites, in the structure's order.", "The gap in r²SCAN is typically 20 to 30% too narrow, by our tests."], "caution": "Some of these results are doubtful; see the notes after them.", "structure": {"cell": {"a": 6.523, "b": 15.802, "c": 4.188}, "sites": [["Ca", "2a", 0, 0, 0], ["Ca", "4g", 0.2711, 0.1953, 0], ["In", "4g", 0.1374, 0.4116, 0], ["P", "4g", 0.2363, 0.8283, 0], ["P", "4g", 0.2528, 0.569, 0]], "relaxed_in": "r²SCAN", "before_relaxation": {"source": "a calculated one from the Alexandria database", "space_group": "Pnnm", "cell": {"a": 6.523, "b": 15.838, "c": 4.214}, "sites": [["Ca", "2a", 0, 0, 0], ["Ca", "4g", 0.273, 0.1953, 0], ["In", "4g", 0.1384, 0.4115, 0], ["P", "4g", 0.2332, 0.8277, 0], ["P", "4g", 0.2549, 0.5697, 0]]}}, "values": {"formation_energy_eV_per_atom": -1.016, "energy_above_hull_meV_per_atom": 0, "cohesive_energy_eV_per_atom": 3.75, "band_gap_eV": 1.15, "gap_is_direct": true, "least_direct_gap_eV": 1.15, "density_g_per_cm3": 3.64, "volume_Å3_per_atom": 23.98, "magnetic_order": "none", "dimensions_of_bonding": 3, "is_polar": false, "nearest_neighbours_Å": {"In–P": 2.56, "Ca–P": 2.86}, "neighbours": {"Ca1": "6 P (4 at 2.86 and 2 at 3.12 Å) [CaP₆ octahedron, angles 86 to 94°]", "Ca2": "6 P at 2.90 to 3.33 Å [CaP₆ octahedron, uneven bonds, angles 82 to 96°]", "In": "4 P (1 at 2.56, 1 at 2.60 and 2 at 2.61 Å) [InP₄ tetrahedron, angles 100 to 113°]", "P1": "2 In at 2.61 Å (107° apart) and 5 Ca at 2.97 to 3.33 Å", "P2": "2 In at 2.56 and 2.60 Å (80° apart) and 4 Ca (2 at 2.86 and 2 at 2.90 Å)"}, "shortest_distances_of_other_pairs_Å": {"In–In": 3.32, "Ca–In": 3.45, "Ca–Ca": 3.56}, "lowest_mixture_of_other_formulas": [{"formula": "Ca5In2P6", "space_group": "Pbam", "share_of_atoms": 0.722, "formation_energy_eV_per_atom": -1.092, "structure_is_by_analogy": true}, {"formula": "CaIn2P2", "space_group": "P6_3/mmc", "share_of_atoms": 0.278, "formation_energy_eV_per_atom": -0.779, "structure_is_from": "the Materials Project"}], "energy_above_that_mixture_meV_per_atom": -11}, "notes_on_the_results": {"notes": ["Through its 6 P, Ca1 shares faces with 2 Ca, edges with 2 Ca and 4 In, and corners with 10 Ca (Ca–P–Ca 126 to 145°) and 4 In. Through its 6 P, Ca2 shares a face with 1 Ca, edges with 6 Ca and 3 In, and corners with 7 Ca (Ca–P–Ca 126 to 167°) and 6 In. Through its 4 P, In shares edges with 5 Ca and 1 In, and corners with 8 Ca and 2 In (In–P–In 107°).", "The formation energy is relative to fcc Ca, tetragonal In and black P (measured enthalpies usually start from red P or else from white P, which lies higher).", "Learned potentials relaxed some other structures of this formula and put them higher, and DFT didn't calculate them, so one may still be lower. The nearest is in space group C2/c, and is estimated to lie about 50 meV per atom higher.", "The relaxed crystal is itself among the listed phases, one built by analogy with a form of Ca₃In₂As₄.", "No moments survive from a start with parallel spins.", "The band gap is direct, at Γ."]}, "run_times": {"relaxation_and_ground_state": ["The learned potential PET-MAD, first guess at the structure, which DFT may not use (18 atoms): 11 s on 4 vCPUs (AMD EPYC).", "r²SCAN single point, 2 runs (18 atoms): 23 s (24 k-points, spin-polarised) and 26 s (100 k-points) on 4 vCPUs (AMD EPYC).", "r²SCAN relaxation (18 atoms, 24 k-points, 5 steps): 21 s on 4 vCPUs (AMD EPYC).", "r²SCAN single point with band energies (18 atoms, 24 k-points, bands at 47 k-points): 11 s on 16 vCPUs (AMD EPYC).", "r²SCAN single point with band energies (18 atoms, 24 k-points, bands at 4 k-points): 14 s on 4 vCPUs (AMD EPYC).", "Together these used 9.3 vCPU-minutes."]}}